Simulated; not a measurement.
{"formula": "PdP3O9", "space_group": "Cc", "property": "magnetic ordering temperature, exchange couplings and magnons", "method": {"name": "r²SCAN fit to collinear orders' energies, with a classical Monte Carlo", "program": "The DFT code and UppASD 6.0.2", "known_error": "On insulators in our tests, it came within a quarter of the measured ordering temperature for 8 of 17, and was mostly too high."}, "notes": ["These values belong to the calculated collinear order, which may well not be the real one, and another order would have others.", "The couplings are from the energies of collinear orders, with the relaxed crystal held. 16 runs were made, in cells of up to 52 atoms. The k-meshes have 30 to 60 points.", "The Curie–Weiss temperature is much rougher than an ordering temperature, and can have the wrong sign where couplings compete.", "A coupling's neighbours are the number of such pairs that an atom of its first site has, on average.", "With the same couplings, quantum spins S would have mean-field and Curie–Weiss temperatures (S + 1)/S times as large as these classical ones.", "The remaining notes are on the crystal's structure and ground state.", "r²SCAN can choose the wrong magnetic order, or give one to a crystal that really has none."], "caution": "The crystal's structure or ground state is in some doubt; see the notes after the results.", "values": {"curie_temperature_K": 5.0, "mean_field_temperature_K": 7.8, "curie_weiss_temperature_K": 7.8, "model_keeps_the_order": true, "magnon_bandwidth_meV": 8.2, "spin_wave_stiffness_meV_Å2": 16, "exchange_stiffness_pJ_per_m": 0.04, "mean_spins_with_what_they_induce_μB": {"Pd": 1.0}, "chief_couplings": [{"pair": "Pd–Pd", "distance_Å": 5.24, "neighbours": 2, "J_meV": 0.17}, {"pair": "Pd–Pd", "distance_Å": 5.7, "neighbours": 2, "J_meV": 0.64}, {"pair": "Pd–Pd", "distance_Å": 5.83, "neighbours": 2, "J_meV": 0.22}, {"pair": "Pd–Pd", "distance_Å": 7.44, "neighbours": 2, "J_meV": -0.08}, {"pair": "Pd–Pd", "distance_Å": 7.44, "neighbours": 2, "J_meV": 0.07}, {"pair": "Pd–Pd", "distance_Å": 8.13, "neighbours": 2, "J_meV": -0.01}]}, "structure": {"cell": {"a": 13.414, "b": 6.46, "c": 9.552, "beta": 128.98}, "sites": [["Pd", "4a", 0, 0.2414, 0], ["P", "4a", 0.1335, 0.0996, 0.8131], ["P", "4a", 0.2421, 0.4415, 0.7337], ["P", "4a", 0.3613, 0.0809, 0.6811], ["O", "4a", 0.0204, 0.1068, 0.8067], ["O", "4a", 0.127, 0.039, 0.1803], ["O", "4a", 0.1535, 0.4144, 0.0801], ["O", "4a", 0.1628, 0.3238, 0.7795], ["O", "4a", 0.2638, 0.0544, 0.0071], ["O", "4a", 0.2763, 0.2767, 0.6466], ["O", "4a", 0.3572, 0.4728, 0.4089], ["O", "4a", 0.3853, 0.0291, 0.3395], ["O", "4a", 0.4734, 0.139, 0.694]], "relaxed_in": "r²SCAN", "starting_structure": "a calculated one from the Alexandria database"}, "ground_state": {"method": "r²SCAN", "program": "dft", "energy_above_hull_meV_per_atom": 22, "magnetic_order": "ferromagnetic", "kind_of_order_is_decided_in_this_method": false}, "notes_on_the_results": {"notes": ["They are fitted to E = −Σ J e·e over pairs of unit vectors, so a positive J favours parallel spins. There are 7 couplings, out to 8.1 Å, which take in those of longer bonds. Of the couplings, 1 is too small to tell from none, and taken as none. The fit has no separate term for one bond within that reach, at 8.13 Å, so its coupling is either missing or taken in by others. The fit misses the energies by 0.00 meV per spin, where those energies span 2.0 meV per spin.", "All of one atom's couplings add up to: Pd +2.02 meV.", "In the model this order is stable against every small turn, so no spiral, canting or other order lies lower.", "The magnons are from linear spin-wave theory without anisotropy. Their stiffness is the geometric mean of three principal values that run from 8.3 to 38 meV Å².", "The remaining notes are on the crystal's structure and ground state.", "The crystal lies 22 meV per atom above another structure of this formula, one built by analogy with a form of IrP₃O₉, in space group P-1.", "The magnetic order is undecided, since the lowest states are too close to rank with confidence.", "The gap depends on the order: in r²SCAN and on the same k-points, another state, with opposed spins and no net moment, has a gap that is 0.13 eV wider.", "Without a U, the gap in r²SCAN of a compound with moments on an open d shell can be several times too narrow."]}, "run_times": {"this_property": ["r²SCAN single point, 16 runs (spin-polarised): from 17 s (26 atoms, 60 k-points) to 67 s (52 atoms, 40 k-points) on 16 vCPUs (AMD EPYC), summing to 11 min.", "UppASD, classical Heisenberg Monte Carlo temperature scan with the model's ground state and spin waves (2 spins and 12 couplings per cell, supercells of some thousands of spins): 15 s on 16 vCPUs (Intel Xeon).", "Together these used 3.0 vCPU-hours."]}}